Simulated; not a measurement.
{"formula": "LaFeCuC", "space_group": "P4/nmm", "property": "magnetocrystalline anisotropy and orbital moments", "method": {"name": "r²SCAN with spin–orbit coupling, in the projected form, by second variation, summed by tetrahedra", "program": "dft", "known_error": "On 20 ferromagnetic metals in our tests, given their measured structures and orders, it had the measured easy direction for 16 and the anisotropy constant within a factor of two for 10, but another order can reverse its sign. r²SCAN has no unique form for spins that can tilt. On 60 random magnets with small cells, in the DFT code but with smearing, older PAW data and coarser k-meshes, the spin–orbit part in its multicollinear form, which we trust less, differed from the projected form's by a median of 21%, and had the other sign for 6. In the projected form, second variation came within 10% of self-consistent runs for 56 of the 58 of those that had both."}, "notes": ["In the calculated order, spins are opposed in half of the Fe–Fe pairs at 2.41 Å and in all at 3.41 Å. The real crystal's pattern can be another.", "The anisotropy is for 0 K, and includes the dipolar energy. We haven't tested the orbital moments against measurements.", "The remaining notes are on the crystal's structure and ground state.", "r²SCAN puts the magnetic metals Cr, Fe and Co too low in energy beside many of their compounds, so one that has been made can seem unstable, most of all where that element is among its competing phases.", "r²SCAN can give a metal moments that are too large, or that the real one lacks, and can choose the wrong order."], "caution": "The crystal's structure or ground state is in some doubt; see the notes after the results.", "structure": {"origin_choice": 2, "cell": {"a": 3.408, "c": 10.468}, "sites": [["La", "2c", 0.25, 0.25, 0.2435], ["Fe", "2a", 0.75, 0.25, 0], ["Cu", "2b", 0.75, 0.25, 0.5], ["C", "2c", 0.25, 0.25, 0.9006]], "relaxed_in": "r²SCAN", "starting_structure": "a calculated one from the Alexandria database"}, "values": {"anisotropy_constant_MJ_per_m3": 0.23, "anisotropy_energy_meV_per_magnetic_atom": 0.087, "easy_axis": "[110]", "hard_axis": "[1 −1 0]", "direction_is_clear_of_the_k_point_error": true, "orbital_moments_μB": {"spins along [110]": {"Fe": 0.035}, "spins along c": {"Fe": 0.016}}}, "ground_state": {"method": "r²SCAN", "program": "dft", "energy_above_hull_meV_per_atom": 161, "magnetic_order": "antiferromagnetic"}, "notes_on_the_results": {"notes": ["Spin–orbit coupling is added to the collinear state by second variation. In r²SCAN the spin moments within atomic spheres are Fe ±1.37 μB.", "The easiest direction is [110]. Spins along c cost 0.087 meV per magnetic atom more, and along [1 −1 0], the hardest, 0.218. The barrier between the first two is K = 0.228 MJ/m³, to within about 0.002 from the k-points and how they are summed. The order has less symmetry than the crystal, and these directions are for one of its domains.", "In meV per magnetic atom, the energy along c less that along [110] is made of +0.110 from spin–orbit coupling in second variation with smearing, +0.001 from removing the smearing and −0.024 from the dipolar fields between the atoms (without a sample's shape). Half the change in each element's spin–orbit energy is La +0.024, Fe +0.082, Cu +0.000, C +0.000. That splits what two elements cause together equally between them, and would add up to the first part if second order were exact.", "Orbital moments are means over a site's atoms, projected on orthogonalised (Löwdin) atomic orbitals, in second variation, and positive where parallel to the atom's spin.", "The dipolar part is summed over the spin density of the run without spin–orbit coupling. It leaves out each atom's field on itself, taking an atom to be all the points that lie nearest to it.", "In its projected form, r²SCAN sees the spin density only along the direction that is being tested, so a tilt of the spins away from that direction has no exchange field.", "The finest k-mesh has 1,600 points. The directions' energies are summed on it by tetrahedra, which have no smearing but converge more slowly with the k-mesh. The density, the spin and orbital moments and the elements' shares have a Gaussian smearing of 0.1 eV. The PAW data and the cutoff, of 561 eV, are the defaults of the DFT code.", "The remaining notes are on the crystal's structure and ground state.", "In its magnetic order, a distortion strains the crystal by up to 1.0%, which is averaged out in the structure that is given."]}, "run_times": {"this_property": ["r²SCAN single point (16 atoms, 200 k-points, spin-polarised): 82 s on 8 vCPUs (Intel Xeon).", "NumPy and SciPy, dipolar sum over the spin density: 11 s on 8 vCPUs (Intel Xeon).", "r²SCAN single point with force-theorem magnetic anisotropy, continued from the converged state, 2 runs (16 atoms, 200 k-points, spin-polarised): 2.9 min and 12 min (1,600-point k-mesh for the non-self-consistent bands) on 8 vCPUs (Intel Xeon).", "Together these used 2.2 vCPU-hours."]}}